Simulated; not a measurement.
{"formula": "WCr3B2", "space_group": "Fmm2", "property": "relaxed structure and formation energy", "method": {"name": "r²SCAN", "program": "dft", "known_error": "On magnetic metals in our tests, it missed measured formation enthalpies by 0.08 eV per atom and volumes by 2% on average. Its competing phases and elements may have used any of our builds. Put on one zero, their energies agreed within 0.13 meV per atom in nine of ten, but about one magnetic run in fifty ended in another state."}, "notes": ["A learned potential took the relaxation's first steps, and DFT finished it. No distortion of lower symmetry was looked for, except any that an order of spins or orbitals brings, so the crystal may be unstable against one.", "The values with spin–orbit coupling rest on a further run, with no atom moved and the spins started along c. All the others leave it out.", "The hull is built from a list of measured and predicted phases of these elements, in the same method. Most of those were relaxed by a learned potential and then loosely by DFT, which in a few left the potential's cell as it was.", "In our tests the cohesive energies of 22 transition metals missed by 0.4 eV per atom on average, and a compound carries its elements' errors in proportion.", "The states at the Fermi level are averaged over about 0.1 eV.", "A label such as Cr1 counts that element's sites, in the structure's order.", "The formation energy is relative to bcc W, antiferromagnetic bcc Cr and α-rhombohedral B.", "Our list of phases has no other structure of this formula, so none was compared.", "r²SCAN puts the magnetic metals Cr, Fe and Co too low in energy beside many of their compounds, so one that has been made can seem unstable, most of all where that element is among its competing phases. In our tests, the formation energies of CoSb, Co₂P, Zr₂Co, HfCo₂, FeGe, FeSi and Cr₃Si lay about 0.1 to 0.2 eV per atom above measured ones, but those of Pt's alloys with Cr or Fe (CrPt₃, FePt, FePt₃ and Fe₃Pt) lay about as far below.", "r²SCAN can give a metal moments that are too large, or that the real one lacks, and can choose the wrong order."], "values": {"formation_energy_eV_per_atom": -0.19, "energy_above_hull_meV_per_atom": 106, "cohesive_energy_eV_per_atom": 5.33, "band_gap_eV": 0.0, "states_at_fermi_level_per_eV_per_atom": 0.73, "unenhanced_sommerfeld_coefficient_mJ_per_K2_per_mol_of_atoms": 1.71, "density_g_per_cm3": 9.81, "volume_Å3_per_atom": 10.19, "magnetic_order": "antiferromagnetic", "kind_of_order_is_decided_in_this_method": true, "net_moment_μB_per_formula_unit": 0.0, "formation_energy_with_spin_orbit_eV_per_atom": -0.186, "band_gap_with_spin_orbit_eV": 0.0, "states_at_fermi_level_with_spin_orbit_per_eV_per_atom": 0.73, "dimensions_of_bonding": 3, "is_polar": true, "nearest_neighbours_Å": {"B–B": 2.2, "Cr–B": 2.23, "W–B": 2.27}, "neighbours": {"W": "4 B at 2.27 Å and 11 Cr at 2.48 to 2.82 Å", "Cr1": "4 B at 2.24 Å, 3 W (1 at 2.48 and 2 at 2.52 Å) and 8 Cr (2 at 2.75, 2 at 2.78 and 4 at 2.84 Å)", "Cr2": "4 B (2 at 2.23 and 2 at 2.26 Å), 7 Cr at 2.50 to 2.84 Å and 4 W (1 at 2.74, 2 at 2.81 and 1 at 2.82 Å)", "B": "2 B at 2.20 Å, 6 Cr (2 at 2.23, 2 at 2.24 and 2 at 2.26 Å) and 2 W at 2.27 Å"}, "lowest_mixture_of_other_formulas": [{"formula": "W2CrB2", "space_group": "P4/mbm", "share_of_atoms": 0.417, "formation_energy_eV_per_atom": -0.371, "structure_is_by_analogy": true}, {"formula": "CrB", "space_group": "I4_1/amd", "share_of_atoms": 0.333, "formation_energy_eV_per_atom": -0.424, "structure_is_from": "the Materials Project"}, {"formula": "Cr", "share_of_atoms": 0.25}], "energy_above_that_mixture_meV_per_atom": 106}, "structure": {"cell": {"a": 4.396, "b": 7.476, "c": 7.443}, "sites": [["W", "4a", 0, 0, 0], ["Cr", "4a", 0, 0, 0.3335], ["Cr", "8c", 0, 0.1702, 0.6614], ["B", "8b", 0.25, 0.25, 0.4088]], "relaxed_in": "r²SCAN", "before_relaxation": {"source": "a calculated one from the Open Quantum Materials Database", "space_group": "Fmm2", "cell": {"a": 4.412, "b": 7.467, "c": 7.447}, "sites": [["W", "4a", 0, 0, 0], ["Cr", "4a", 0, 0, 0.3319], ["Cr", "8c", 0, 0.1695, 0.6606], ["B", "8b", 0.25, 0.25, 0.4072]]}}, "run_times": {"relaxation_and_ground_state": ["The learned potential PET-OMat, first guess at the structure, which DFT may not use (6 atoms): 11 s on 4 vCPUs (AMD EPYC).", "r²SCAN single point, 18 runs: from 10 s (6 atoms, 9×9×9 k-mesh, light settings) to 76 s (12 atoms, 360 k-points, spin-polarised, light settings) on 4 vCPUs (AMD EPYC), summing to 10 min.", "r²SCAN single point, 7 runs (spin-polarised): from 13 s (6 atoms, 12×12×12 k-mesh) to 23 s (6 atoms, 1,372 k-points) on 16 vCPUs (AMD EPYC), summing to 2.0 min.", "r²SCAN relaxation, 6 runs (6 atoms, spin-polarised): from 18 s (9×9×9 k-mesh, 6 steps) to 30 s (12×12×12 k-mesh, 5 steps) on 16 vCPUs (AMD EPYC), summing to 2.2 min.", "r²SCAN single point with band energies (6 atoms, 1,372 k-points, bands at 943 k-points, spin-polarised): 30 s on 16 vCPUs (AMD EPYC).", "r²SCAN single point with density of states (6 atoms, 7×7×7 k-mesh, 14×14×14 k-mesh for the density of states, spin-polarised): 14 s on 16 vCPUs (AMD EPYC).", "r²SCAN+SOC single point with density of states (6 atoms, 7×7×7 k-mesh, 14×14×14 k-mesh for the density of states): 36 s on 16 vCPUs (AMD EPYC).", "Together these used 2.1 vCPU-hours."]}}